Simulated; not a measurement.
{"what": "Modifying a surface, as before an etch: added HF, on bare tetragonal SrTiO₃(001), SrO-ended", "coverage": "1 HF molecule in the cell, which is 0.8 per nm², or 1/4 for each (1×1) cell of the unreconstructed face (a tetragonal cell, with twice the cubic one's area)", "series": "The coverage changes, through 1, 3, 6, 9, 12 and 18 in the cell.", "method": "Plane-wave PAW DFT in our DFT code, with a smooth cutoff centred on 570 eV, a Γ-centred 2×2 mesh, a dipole correction, and Gaussian smearing of 0.02 eV, extrapolated to zero. Slabs and gases were relaxed in r²SCAN+rVV10. RPBE, rev-vdW-DF2 and HSE06 are single points on the r²SCAN+rVV10 structures and lattice, and of those only rev-vdW-DF2 has dispersion. The cell keeps the untreated lattice, so a modified layer can be strained. Energies have no zero-point, thermal or spin–orbit terms, and none is a barrier. Each slab's energy had a search for lower electronic states, spin-polarised ones included (a lighter one in HSE06). Each gas is the lowest of a few shapes, in each functional's own lowest spin, which needn't be the measured ground state.", "starting_surface": "Sr₂₄Ti₁₆O₅₆, over 121.1 Å². The slab was cut from the bulk crystal, with 5 planes, of which the lowest 2 are held. Its back is bare and relaxed. This slab is the plain cut of the crystal's low-temperature form, and leaves out any reconstruction of the real face.", "search": "Basin hopping with short anneals, on the learned potentials PET-MAD-XS and PET-MAD-S (1.6), which have no spin, tried 4,505 structures, with the added atoms on the surface, in its bonds and beneath it. The lowest structures with other added elements were also tried here, first on a learned potential. The surface's own atoms could move, but none was added or lost. A structure didn't count if a molecule had come off (but for a hydride that hydrogen bonds hold), if two like added atoms had bonded, if one lay among the held atoms, or if it stood over 6 Å above the starting top. DFT calculated 4 of them and relaxed 2, with PET-MAD-S choosing the optimiser's steps. The lowest in this cell needn't be the real surface's form, nor one that it can reach.", "known_errors": "This surface's values haven't been checked against measurements. On elemental metals, r²SCAN+rVV10 overbound 14 measured adatoms by a mean 12% of their bonds (0.41 eV), and RPBE erred by 5%. Against nine measured enthalpies of reactions among main-group gases, the bare electronic energies were off by a mean 2% (0.16 eV) in r²SCAN+rVV10, 8% in RPBE, 5% in rev-vdW-DF2 and 2% in HSE06. Against four of tungsten's fluorides, which also lack spin–orbit coupling, r²SCAN+rVV10 overbound by a mean 7% (0.9 eV). Removal energies haven't been checked against measurements, and aren't etch rates. They can jump by several eV between coverages, with how well the hole heals. Of about 1,600 whose remaining atoms another calculation also reached, a fifth were over 10% lower with the rest in its lowest known form. RPBE's removal energies can be far below the others'. In one test each on Si, TiN and HfO₂, relaxing the slabs in RPBE at its own volume raised them by 1, 5 and 19% (up to 0.65 eV), which closed under a fifth of that difference. A second search, twice as hard and from another seed, ended over 0.05 eV a cell above or below the first in 3 of 78 plain overlayers, and in 33 of 76 rebuilt layers. Those 33 differed by a median 3% of the mean reaction energy (0.04 eV), and four by over 10%. On the same structures and one k-point, VASP differed from our DFT code by a mean 0.7% in both 173 reaction energies (0.01 eV) and 100 removal energies (0.03 eV).", "lowest_structure_in_r²SCAN+rVV10": "The added atoms lie on the surface, and break none of its back bonds. Still whole: 0 of the 1 HF.", "reaction_energies_eV (negative is downhill)": [{"reaction": "HF(g) → HF(surface, split or whole)", "mean_from_the_starting_surface": {"r²SCAN+rVV10": -2.32, "RPBE": -1.96, "rev-vdW-DF2": -2.17, "HSE06": -2.16}, "methods_on_its_sign": "they agree"}], "the_modified_layer": {"about": "All in r²SCAN+rVV10, as means over each group. For the surface's own atoms, two numbers are the values before and after the modification. Bonds are judged by distance. A back bond joins two of the starting surface's atoms, other than H and terminal groups, and counts as broken once it's 25% longer or another atom has gone into it. ICOHP (more negative for a stronger covalent bond, and not a bond energy) and the bond order ICOBI come from our DFT code's own, still provisional projection, and compare only between bonds of the same elements. Bader's charges are left out where their basins are in doubt. Löwdin's depend on the projection, and show only trends. An H on an anion can lie near enough to Sr to count as bonded to it, here and in the removals, which is only a contact.", "added_atoms": [{"atoms": "1 F, bonded to 2 Sr", "height_over_those_Å": 1.51, "Bader_charge_e": -0.86, "Löwdin_charge_e": -0.76, "F–Sr": {"length_Å": 2.471, "ICOHP_eV": -0.92, "ICOBI": 0.11}}, {"atoms": "1 H, bonded to 1 O", "height_over_those_Å": 0.66, "Bader_charge_e": 0.61, "Löwdin_charge_e": 0.36, "H–O": {"length_Å": 0.983, "ICOHP_eV": -9.58, "ICOBI": 0.72}}], "lowest_and_highest_added_atom_over_the_starting_top_Å": [0.84, 1.48], "mean_distance_to_the_nearest_like_added_atom_Å": {"F": 11.0, "H": 11.0}, "the_surface's_atoms": [{"atoms": "1 O, bonded to 1 H of the added atoms", "rise_Å": 0.18, "Bader_charge_e": [-1.39, -1.41], "change_of_Löwdin_charge_e": 0.07, "back_bonds_an_atom": {"before": 4.0, "kept": 4.0, "new": {"Sr": 1.0}}, "kept_back_bonds": {"to": "Sr, Ti", "length_Å": [2.547, 2.771], "ICOHP_eV": [-1.9, -0.96], "ICOBI": [0.306, 0.128]}}, {"atoms": "2 Sr, bonded to 1 F of the added atoms", "rise_Å": 0.16, "Bader_charge_e": [1.61, 1.64], "change_of_Löwdin_charge_e": 0.02, "back_bonds_an_atom": {"before": 7.0, "kept": 7.0}, "kept_back_bonds": {"to": "O", "length_Å": [2.68, 2.778], "ICOHP_eV": [-0.64, -0.53], "ICOBI": [0.091, 0.072]}}], "broken_back_bonds_in_the_cell": 0}, "levels_eV": {"about": "The edges are the highest filled and lowest empty levels on the mesh, from the vacuum over the top face. The whole slab's are often states of its untreated back, so the upper half's take only levels with a third or more of their weight above about the starting slab's middle, and can jump by 1 eV or more as a level crosses that share. They are a thin slab's, which may be surface states, and aren't the bulk's ionisation energy or electron affinity.", "edges": {"r²SCAN+rVV10": {"before": {"whole_slab": [-4.13, -1.73], "upper_half": [-4.13, -1.73]}, "after": {"whole_slab": [-4.65, -2.25], "upper_half": [-4.65, -2.15]}}, "HSE06": {"before": {"whole_slab": [-4.77, -1.25], "upper_half": [-4.77, -1.25]}, "after": {"whole_slab": [-5.31, -1.78], "upper_half": [-5.31, -1.67]}}}, "rise_of_the_vacuum_level_over_the_held_atoms'_potential": {"r²SCAN+rVV10": 0.54, "RPBE": 0.53, "rev-vdW-DF2": 0.51, "HSE06": 0.56}}, "other_structures": {"others_that_r²SCAN+rVV10_relaxed_to_within_0.01_to_0.2_eV_a_cell": 0, "some_with_other_sites_or_bonds (which needn't be the next lowest)": [{"r²SCAN+rVV10_energy_above_this_one_eV_a_cell": 0.47, "added_atoms": "1 F bonded to 2 Sr and 1 Ti; 1 H bonded to 1 O. Broken bonds of the surface's own: 1."}]}, "structure": {"about": "Relaxed in r²SCAN+rVV10, in Cartesian Å, and without its 40 deepest atoms.", "cell": [[11.005, 0.0, 0.0], [0.0, 11.005, 0.0], [0.0, 0.0, 27.0]], "added": ["F 9.81 1.23 11.31", "H 10.83 0.20 10.67"], "others": ["O 0.33 10.68 10.01", "O 0.00 5.49 9.84", "O 2.77 2.80 9.84", "O 8.20 8.22 9.84", "O 5.51 10.99 9.84", "O 2.77 8.23 9.81", "Sr 10.94 2.83 9.81", "O 5.51 5.49 9.80", "Sr 8.23 0.10 9.79", "O 8.06 2.94 9.78", "Sr 2.81 10.98 9.67", "Sr 0.05 8.20 9.66", "Sr 8.22 5.52 9.65", "Sr 5.49 2.81 9.64", "Sr 5.51 8.24 9.64", "Sr 2.78 5.51 9.63", "O 9.73 1.42 8.11", "O 9.56 9.73 7.98", "Ti 8.26 8.28 7.95", "Ti 2.73 2.75 7.95", "O 1.44 1.28 7.95", "Ti 8.24 2.77 7.94", "Ti 5.52 0.01 7.94", "Ti 11.00 5.50 7.93", "Ti 2.76 8.25 7.90", "O 4.20 1.45 7.89", "O 6.96 1.29 7.89", "O 9.70 6.95 7.88", "O 1.29 4.05 7.88", "Ti 5.51 5.51 7.87", "O 1.45 6.80 7.87", "O 9.56 4.20 7.87", "O 4.06 9.70 7.87", "O 6.80 9.55 7.86", "O 4.04 4.20 7.85", "O 6.95 6.81 7.85", "O 4.20 6.95 7.85", "O 1.29 9.55 7.84", "Ti 0.01 11.00 7.82", "O 6.78 4.06 7.76", "O 10.96 0.04 5.97", "Sr 11.00 2.80 5.94", "Sr 8.20 11.00 5.93", "Sr 2.81 0.01 5.93", "Sr 8.25 5.51 5.93", "O 8.30 2.70 5.92", "Sr 11.00 8.20 5.92", "O 2.73 2.72 5.92", "O 8.28 8.28 5.92", "Sr 5.51 8.26 5.92", "Sr 5.48 2.75 5.92", "Sr 2.75 5.50 5.92", "O 11.00 5.50 5.91", "O 5.50 0.01 5.91", "O 2.75 8.25 5.90", "O 5.48 5.53 5.89"]}, "run_times": ["r²SCAN+rVV10 relaxation of the starting surface in our DFT code, with other functionals' single points (96 atoms): 449 s on 16 vCPUs (AMD EPYC).", "r²SCAN+rVV10 relaxations of a gas in our DFT code, with other functionals' single points (2 atoms): 1,851 s on 8 vCPUs (AMD EPYC).", "relaxations with the treatment undone, on the learned potential PET-MAD-S (1.6): 81 s on 16 vCPUs (Intel Xeon).", "HSE06 single points in our DFT code, from r²SCAN+rVV10's states, 2 runs (96 to 98 atoms): 1,074 to 1,391 s each on 32 vCPUs (Intel Xeon).", "basin hopping on the learned potentials PET-MAD-XS and PET-MAD-S (1.6), 2 runs (98 atoms): 945 to 997 s each on 16 vCPUs (AMD EPYC, Intel Xeon).", "r²SCAN+rVV10 relaxations of a coverage's candidates in our DFT code, with other functionals' single points (98 atoms): 1,016 s on 16 vCPUs (AMD EPYC).", "relaxations with a learned potential, and not DFT, 2 runs (98 atoms): 1 s each on one shared H100.", "a look for atoms to remove, on the learned potential PET-MAD-S (1.6): 1 s on 16 vCPUs (AMD EPYC)."]}